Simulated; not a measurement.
{"formula": "Ba2Sr3Sb3", "space_group": "P6_3/mcm", "property": "plasma frequency and Fermi velocity", "method": {"name": "r²SCAN+rVV10", "program": "The DFT code and BoltzTraP2 26.3.1", "known_error": "In our tests on 28 metals, its plasma frequencies missed the measured ones by 13% in the median and were mostly too high, most of all in the magnets Fe and FeSn, at 1.7 and 2.6 times the measured."}, "notes": ["BoltzTraP2 interpolated the bands from 98 irreducible k-points. The sums over the Fermi surface are at 300 K, without spin–orbit coupling. The plasma frequency is Drude's, unscreened. All electrons are taken to have one mean free path λ, which isn't calculated. Correlations that make electrons heavier are left out.", "These are the figures of the magnetic order that is given, and can change much with that order."], "caution": "Some of these results are doubtful; see the notes after them.", "values": {"plasma_frequency_eV": 0.77, "rms_fermi_velocity_1e5_m_per_s": 2.51, "resistivity_times_mean_free_path_1e-16_ohm_m2": 220, "lowest_plasma_frequency_eV": 0.47, "highest_plasma_frequency_eV": 1.16, "resistivity_times_mean_free_path_along_best_axis_1e-16_ohm_m2": 103, "resistivity_times_mean_free_path_along_worst_axis_1e-16_ohm_m2": 508, "spin_polarisation_of_current_percent": -11}, "structure": {"cell": {"a": 9.742, "c": 7.618}, "sites": [["Ba", "4d", "1/3", "2/3", 0], ["Sr", "6g", 0.2542, 0, 0.25], ["Sb", "6g", 0.6155, 0, 0.25]], "relaxed_in": "r²SCAN+rVV10", "starting_structure": "a calculated one from the Alexandria database"}, "ground_state": {"method": "r²SCAN+rVV10", "program": "dft", "energy_above_hull_meV_per_atom": 20, "magnetic_order": "ferromagnetic", "kind_of_order_is_decided_in_this_method": false}, "notes_on_the_results": {"notes": ["The plasma frequency is 0.47 eV in the ab plane and 1.16 along c, with a root mean square of 0.77.", "The resistivity times λ is 508 × 10⁻¹⁶ Ω m² in the ab plane and 103 along c, with a harmonic mean of 220.", "The mean plasma frequency is 0.51 eV for the majority spin and 0.58 eV for the minority spin, which add in squares. In these sums the two spins have 0.06 and 0.08 states per eV and atom, with root-mean-square velocities of 2.49 and 2.52 × 10⁵ m/s. With one relaxation time, the current's spin polarisation is 11%, in favour of the minority spin.", "In this method it has few carriers, whose number rests on a slight overlap of the bands, so these figures are only rough.", "The remaining notes are on the crystal's structure and ground state.", "The magnetic order is undecided, since a rougher run with opposed spins, which are slight within the atomic spheres, ended near or below parallel spins and wasn't followed up. DFT often gives a metal weak moments that the real one lacks, so this one's may not be real."]}, "run_times": {"this_property": ["r²SCAN+rVV10 single point with band energies, 5 runs (16 atoms, 175 k-points, spin-polarised): from 26 s (bands at 20 k-points) to 1.9 min (bands at 320 k-points) on 16 vCPUs (AMD EPYC), summing to 5.8 min.", "BoltzTraP2, band interpolation and Boltzmann transport, 3 runs (16 atoms, 8 bands): from 2 s (20 irreducible k-points) to 3 s (98 irreducible k-points) on 4 vCPUs (AMD EPYC), summing to 8 s.", "Together these used 93 vCPU-minutes."]}}